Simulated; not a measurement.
{"formula": "CeRhSn", "space_group": "P-62m", "property": "plasma frequency and Fermi velocity", "method": {"name": "r²SCAN", "program": "The DFT code and BoltzTraP2 26.3.1", "known_error": "In our tests on 28 metals, its plasma frequencies missed the measured ones by 13% in the median and were mostly too high, most of all in the magnets Fe and FeSn, at 1.7 and 2.6 times the measured."}, "notes": ["BoltzTraP2 interpolated the bands from 258 irreducible k-points. The sums over the Fermi surface are at 300 K, without spin–orbit coupling, averaged over magnetic domains. The plasma frequency is Drude's, unscreened. All electrons are taken to have one mean free path λ, which isn't calculated. Correlations that make electrons heavier are left out.", "These are the figures of the magnetic order that is given, and can change much with that order.", "Where Ce's 4f states lie at the Fermi level, their correlation can make the real velocity and plasma frequency far lower.", "The remaining notes are on the crystal's structure and ground state.", "r²SCAN leaves the 4f electron of trivalent Ce at the Fermi level, which can make an insulator a metal. A partly filled 4f shell has several states in r²SCAN, and a calculation can end in one that is up to 0.1 eV per atom above the lowest.", "r²SCAN can give a metal moments that are too large, or that the real one lacks, and can choose the wrong order."], "caution": "The crystal's structure or ground state is in some doubt; see the notes after the results.", "values": {"plasma_frequency_eV": 1.1, "rms_fermi_velocity_1e5_m_per_s": 0.77, "resistivity_times_mean_free_path_1e-16_ohm_m2": 39.9, "lowest_plasma_frequency_eV": 0.99, "highest_plasma_frequency_eV": 1.29, "resistivity_times_mean_free_path_along_best_axis_1e-16_ohm_m2": 30.3, "resistivity_times_mean_free_path_along_worst_axis_1e-16_ohm_m2": 47.5}, "structure": {"cell": {"a": 7.464, "c": 4.092}, "sites": [["Ce", "3f", 0.4153, 0, 0], ["Rh", "1a", 0, 0, 0], ["Rh", "2d", "1/3", "2/3", 0.5], ["Sn", "3g", 0.7501, 0, 0.5]], "relaxed_in": "r²SCAN", "starting_structure": "a calculated one from the Materials Project"}, "ground_state": {"method": "r²SCAN", "program": "dft", "energy_above_hull_meV_per_atom": 0, "magnetic_order": "antiferromagnetic", "kind_of_order_is_decided_in_this_method": false}, "notes_on_the_results": {"notes": ["The plasma frequency is 0.99 eV in the ab plane and 1.29 along c, with a root mean square of 1.10. On their own k-mesh, these sums have 1.73 states per eV and atom at the Fermi level.", "The resistivity times λ is 47.5 × 10⁻¹⁶ Ω m² in the ab plane and 30.3 along c, with a harmonic mean of 39.9.", "The remaining notes are on the crystal's structure and ground state.", "Learned potentials relaxed some other structures of this formula and put them higher, and DFT didn't calculate them, so one may still be lower.", "The magnetic order is undecided, since the lowest states are too close to rank with confidence.", "In its magnetic order, a distortion strains the crystal by up to 0.2% and shifts atoms by up to 0.06 Å, which is averaged out in the structure that is given."]}, "run_times": {"this_property": ["r²SCAN single point with band energies, 5 runs (18 atoms, 288 k-points, spin-polarised): from 7.2 min (bands at 102 k-points) to 14 min (bands at 320 k-points) on 16 vCPUs (AMD EPYC), summing to 53 min.", "BoltzTraP2, band interpolation and Boltzmann transport, 3 runs (18 atoms): from 8 s (28 bands, 40 irreducible k-points) to 9 s (30 bands, 258 irreducible k-points) on 4 vCPUs (AMD EPYC), summing to 26 s.", "Together these used 14 vCPU-hours."]}}